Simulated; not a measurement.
{"formula": "K2Te2", "space_group": "P6_3/mmc", "property": "orbital make-up of the electronic states", "method": {"name": "r²SCAN+rVV10, with Löwdin's projections of the states", "program": "our DFT code", "known_error": "In our tests on 61 crystals, our DFT code and VASP agreed within 0.05 eV on a centre and 1 point on a share nine times in ten, but another choice of orbitals often changes a share by 10 to 60% of itself, and typically moves a centre by 0.1 eV, or by 0.3 for an early metal's d and 0.7 for a metal's p."}, "notes": ["Our DFT code projects the states on free atoms' orbitals, made orthogonal by Löwdin's method, and our own script averages over energy, so counts and shares are approximate.", "A shell's centre is the mean energy of the middle 80% of its filled states, over all its element's atoms, and its marks are the means around their 10% and 90% points. Its count includes its share of the bonds, so a formally empty shell has one too.", "Energies are from the valence-band top, and states are counted down to −17 eV. A shell may have gaps between its marks, so its centre is a mean and needn't be a level. Weight in a distant band can pull a mark far out, and the centre too.", "The shares of the highest filled and the lowest empty state are means over any states that are degenerate with them. Those within 0.3 eV can differ, since a flatter band nearby can outweigh that state.", "The rest of the states lies in shells that aren't named, such as most elements' outer s, or in no orbital, as between the atoms. Most metals' empty p shells aren't projected on, so their neighbours' counts and shares take in part of that weight.", "These states are calculated without spin–orbit coupling, which would split Te 5p.", "The remaining notes are on the crystal's structure and ground state.", "A real form can lie above another if it is made at high pressure or temperature. DFT can also misrank two forms, as r²SCAN puts rutile above anatase, and hcp Co above bcc.", "Without spin–orbit coupling, a narrow gap in r²SCAN+rVV10 of a compound of Sb, Te, Hg or Tl can be too wide as well as too narrow.", "With spin–orbit coupling a gap in r²SCAN+rVV10 is usually too narrow, so it needn't be nearer the real one than the gap without."], "structure": {"cell": {"a": 5.557, "c": 12.147}, "sites": [["K", "2a", 0, 0, 0], ["K", "2c", "1/3", "2/3", 0.25], ["Te", "4f", "1/3", "2/3", 0.6342]], "relaxed_in": "r²SCAN+rVV10", "starting_structure": "a calculated one from the Materials Project"}, "values": {"filled_shells": {"K 3p": {"electrons_per_atom": 6.0, "centre_eV": -13.95, "lower_mark_eV": -14.0, "upper_mark_eV": -13.9}, "Te 5s": {"electrons_per_atom": 1.8, "centre_eV": -10.23, "lower_mark_eV": -11.4, "upper_mark_eV": -8.8}, "Te 5p": {"electrons_per_atom": 4.8, "centre_eV": -1.67, "lower_mark_eV": -3.2, "upper_mark_eV": -0.4}}, "shares_within_0.3_eV_of_the_valence_band_top_percent": {"Te 5p": 97, "the rest": 3}, "shares_within_0.3_eV_of_the_conduction_band_bottom_percent": {"Te 5p": 74, "Te 5s": 11, "the rest": 15}, "shares_of_the_highest_filled_state_percent": {"Te 5p": 99, "the rest": 1}, "shares_of_the_lowest_empty_state_percent": {"Te 5p": 68, "Te 5s": 14, "the rest": 18}}, "ground_state": {"method": "r²SCAN+rVV10", "program": "our DFT code", "energy_above_hull_meV_per_atom": 17, "magnetic_order": "none"}, "notes_on_the_results": {"notes": ["The highest energy at which K 3p holds most of the states is −13.85 eV, and the next band begins 2.35 eV above that.", "The remaining notes are on the crystal's structure and ground state.", "The crystal lies 17 meV per atom above another structure of this formula, one built by analogy with a form of RbTe, in space group Pbam."]}, "run_times": {"this_property": ["Our DFT code, r²SCAN+rVV10 single point with density of states (8 atoms, 108 k-points, 720-point k-mesh for the density of states): 13 s on 16 vCPUs (AMD EPYC)."]}}